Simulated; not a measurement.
{"series": "A molecule breaks one of a surface atom's bonds (the etchant: H₂O; the surface: Si(111), with one CH₃ on each top Si atom; the site: 1; the bond: to *Si (a back bond); the atom's end groups: (CH₃); the atom's bonds to the solid: 3)", "what_changes": "the proton's relay", "about": "These values are gathered from the members' own records, and the series may have further members that aren't given here. A pair of members is compared in the methods that have both. The methods disagree on it if two put it in opposite orders, each by more than any stated margin, and it's otherwise too close to tell if one is within that margin. Signs are counted likewise. A percentage is null where the mean size is within the margin. Agreement between methods doesn't show that they're right.", "quantities": [{"quantity": "the adsorption energy, in eV", "methods_and_checks": ["Plane-wave PAW DFT on slabs in VASP 6.6.1, with no zero-point terms. A learned potential proposed the structures, r²SCAN+rVV10 converged them, and any other method is a single point on those. Where 17 saddles from the same search were set against experiments, mostly for small molecules on silicon and metals, r²SCAN+rVV10's energy from the gas was off by 0.38 eV on average (70% of their mean size), and too low in 16. Against seven measured activation energies of eliminations from silanes, halodisilanes and germanes in the gas, r²SCAN+rVV10 with zero-point terms was off by 0.18 eV on average (8%), and missed our mark on the changes between like reactions (0.28 eV off, or about 100% of their mean size). On those molecules ωB97M-V (7%) and CCSD(T) (5%) met our marks. The highest step of one atom's removal didn't predict the measured activation energies of eight whole etches of Si and SiO₂, and missed our mark. Three of those, all by halogens or their atoms, had a stage for which no path to a stable product was found, and the other five were off by 0.8 eV on average (about 80%). These checks, and any counts of repeated searches, are from calculations in our DFT code, another code. The quickest 26 of 28 steps that were searched afresh in both codes had the same sort of outcome, though in one a search found only a part of the path. Their r²SCAN+rVV10 barriers and other energies differed by a mean 0.018 eV (under 2%), and by at most 0.05 eV but for two reaction energies (0.13 and 0.28 eV), whose searches probably found different products. The other 2 weren't compared. RPBE has no dispersion term, so can put a state that dispersion binds, as it does a large adsorbed molecule, far too high. The methods' agreement is therefore also counted without it. A value “on a cluster” is a hybrid's on the slab, corrected to the named method on a cluster that is cut from it, and so isn't independent of that hybrid's."], "members": [{"member": "H₂O", "note": "Its own record lists a doubt. Its path starts with one bond already parted, for which no saddle was located.", "r²SCAN+rVV10": -0.52, "CCSD(T) on a cluster": -0.42, "HSE06-D3(BJ)": -0.46, "rev-vdW-DF2": -0.45, "RPBE": -0.09, "ωB97M-V on a cluster": -0.44}, {"member": "none", "r²SCAN+rVV10": -0.13, "CCSD(T) on a cluster": -0.09, "HSE06-D3(BJ)": -0.11, "rev-vdW-DF2": -0.11, "RPBE": 0.03, "ωB97M-V on a cluster": -0.1}], "agreement": {"margin": 0.03, "all methods but CCSD(T) on a cluster and RPBE and ωB97M-V on a cluster": {"on_each_member's_sign": {"agree": 2, "disagree": 0}, "on_each_pair's_order": {"agree": 1, "disagree": 0}}, "all methods": {"on_each_member's_sign": {"agree": 1, "disagree": 0, "too_close_to_tell": 1}, "on_each_pair's_order": {"agree": 1, "disagree": 0}}, "HSE06-D3(BJ) against r²SCAN+rVV10": {"on_each_member's_sign": {"agree": 2, "disagree": 0}, "on_each_pair's_order": {"agree": 1, "disagree": 0}, "mean_difference": 0.04, "mean_absolute_difference_as_percent_of_the_mean_size": 12.3, "mean_absolute_difference_in_changes_between_members_as_percent_of_their_mean_size": 10.3}, "rev-vdW-DF2 against r²SCAN+rVV10": {"on_each_member's_sign": {"agree": 2, "disagree": 0}, "on_each_pair's_order": {"agree": 1, "disagree": 0}, "mean_difference": 0.045, "mean_absolute_difference_as_percent_of_the_mean_size": 13.8, "mean_absolute_difference_in_changes_between_members_as_percent_of_their_mean_size": 12.8}, "CCSD(T) on a cluster against r²SCAN+rVV10": {"on_each_member's_sign": {"agree": 2, "disagree": 0}, "on_each_pair's_order": {"agree": 1, "disagree": 0}, "mean_difference": 0.07, "mean_absolute_difference_as_percent_of_the_mean_size": 21.5, "mean_absolute_difference_in_changes_between_members_as_percent_of_their_mean_size": 15.4}, "RPBE against r²SCAN+rVV10": {"on_each_member's_sign": {"agree": 1, "disagree": 0, "too_close_to_tell": 1}, "on_each_pair's_order": {"agree": 1, "disagree": 0}, "mean_difference": 0.295, "mean_absolute_difference_as_percent_of_the_mean_size": 90.8, "mean_absolute_difference_in_changes_between_members_as_percent_of_their_mean_size": 69.2}, "ωB97M-V on a cluster against r²SCAN+rVV10": {"on_each_member's_sign": {"agree": 2, "disagree": 0}, "on_each_pair's_order": {"agree": 1, "disagree": 0}, "mean_difference": 0.055, "mean_absolute_difference_as_percent_of_the_mean_size": 16.9, "mean_absolute_difference_in_changes_between_members_as_percent_of_their_mean_size": 12.8}}}, {"quantity": "the reaction energy, in eV", "methods_and_checks": ["Plane-wave PAW DFT on slabs in VASP 6.6.1, with no zero-point terms. A learned potential proposed the structures, r²SCAN+rVV10 converged them, and any other method is a single point on those. Where 17 saddles from the same search were set against experiments, mostly for small molecules on silicon and metals, r²SCAN+rVV10's energy from the gas was off by 0.38 eV on average (70% of their mean size), and too low in 16. Against seven measured activation energies of eliminations from silanes, halodisilanes and germanes in the gas, r²SCAN+rVV10 with zero-point terms was off by 0.18 eV on average (8%), and missed our mark on the changes between like reactions (0.28 eV off, or about 100% of their mean size). On those molecules ωB97M-V (7%) and CCSD(T) (5%) met our marks. The highest step of one atom's removal didn't predict the measured activation energies of eight whole etches of Si and SiO₂, and missed our mark. Three of those, all by halogens or their atoms, had a stage for which no path to a stable product was found, and the other five were off by 0.8 eV on average (about 80%). These checks, and any counts of repeated searches, are from calculations in our DFT code, another code. The quickest 26 of 28 steps that were searched afresh in both codes had the same sort of outcome, though in one a search found only a part of the path. Their r²SCAN+rVV10 barriers and other energies differed by a mean 0.018 eV (under 2%), and by at most 0.05 eV but for two reaction energies (0.13 and 0.28 eV), whose searches probably found different products. The other 2 weren't compared. RPBE has no dispersion term, so can put a state that dispersion binds, as it does a large adsorbed molecule, far too high. The methods' agreement is therefore also counted without it. A value “on a cluster” is a hybrid's on the slab, corrected to the named method on a cluster that is cut from it, and so isn't independent of that hybrid's. A relay comes back unchanged, so it can't change this energy. Any differences here only show which forms of the surface and the product each case's search found."], "members": [{"member": "H₂O", "note": "Its own record lists a doubt.", "r²SCAN+rVV10": 0.74, "CCSD(T) on a cluster": 0.9, "HSE06-D3(BJ)": 0.94, "rev-vdW-DF2": 0.82, "RPBE": 1.59, "ωB97M-V on a cluster": 0.78}, {"member": "none", "r²SCAN+rVV10": 0.72, "CCSD(T) on a cluster": 0.83, "HSE06-D3(BJ)": 0.91, "rev-vdW-DF2": 0.8, "RPBE": 1.58, "ωB97M-V on a cluster": 0.7}], "agreement": {"margin": 0.03, "all methods but CCSD(T) on a cluster and RPBE and ωB97M-V on a cluster": {"on_each_member's_sign": {"agree": 2, "disagree": 0}, "on_each_pair's_order": {"agree": 0, "disagree": 0, "too_close_to_tell": 1}}, "all methods": {"on_each_member's_sign": {"agree": 2, "disagree": 0}, "on_each_pair's_order": {"agree": 0, "disagree": 0, "too_close_to_tell": 1}}, "HSE06-D3(BJ) against r²SCAN+rVV10": {"on_each_member's_sign": {"agree": 2, "disagree": 0}, "on_each_pair's_order": {"agree": 0, "disagree": 0, "too_close_to_tell": 1}, "mean_difference": 0.195, "mean_absolute_difference_as_percent_of_the_mean_size": 26.7, "mean_absolute_difference_in_changes_between_members_as_percent_of_their_mean_size": null}, "rev-vdW-DF2 against r²SCAN+rVV10": {"on_each_member's_sign": {"agree": 2, "disagree": 0}, "on_each_pair's_order": {"agree": 0, "disagree": 0, "too_close_to_tell": 1}, "mean_difference": 0.08, "mean_absolute_difference_as_percent_of_the_mean_size": 11.0, "mean_absolute_difference_in_changes_between_members_as_percent_of_their_mean_size": null}, "CCSD(T) on a cluster against r²SCAN+rVV10": {"on_each_member's_sign": {"agree": 2, "disagree": 0}, "on_each_pair's_order": {"agree": 0, "disagree": 0, "too_close_to_tell": 1}, "mean_difference": 0.135, "mean_absolute_difference_as_percent_of_the_mean_size": 18.5, "mean_absolute_difference_in_changes_between_members_as_percent_of_their_mean_size": null}, "RPBE against r²SCAN+rVV10": {"on_each_member's_sign": {"agree": 2, "disagree": 0}, "on_each_pair's_order": {"agree": 0, "disagree": 0, "too_close_to_tell": 1}, "mean_difference": 0.855, "mean_absolute_difference_as_percent_of_the_mean_size": 117.1, "mean_absolute_difference_in_changes_between_members_as_percent_of_their_mean_size": null}, "ωB97M-V on a cluster against r²SCAN+rVV10": {"on_each_member's_sign": {"agree": 2, "disagree": 0}, "on_each_pair's_order": {"agree": 0, "disagree": 0, "too_close_to_tell": 1}, "mean_difference": 0.01, "mean_absolute_difference_as_percent_of_the_mean_size": 4.1, "mean_absolute_difference_in_changes_between_members_as_percent_of_their_mean_size": null}}}]}